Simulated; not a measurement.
{"formula": "C3H3MnNaO6", "space_group": "P2_13", "property": "effective masses", "method": {"name": "r²SCAN+U+rVV10 without spin–orbit coupling or phonons, as the bare bands' conductivity masses, averaged over each edge's carriers at 300 K", "program": "The DFT code and BoltzTraP2 26.3.1"}, "notes": ["The distance to the next band is the least at one k-point, among the states within 0.1 eV of the edge.", "The masses are averaged over magnetic domains.", "The moments are held in their order, which a real crystal may have lost at 300 K. Another order, even of nearly the same energy, can halve or double a heavy mass.", "Values are capped at 50 mₑ. A heavier mass is only rough, and the interpolation's noise can make it far too light.", "These masses can depend strongly on the U, and with the same U two codes differed by a quarter in one of our tests. Real carriers in such a crystal may hop as small polarons, which are left out.", "Coordinates of k are in the reciprocal axes of the conventional cell.", "The remaining notes are on the crystal's structure and ground state.", "In our tests on oxides of divalent Mn or Ni, the gap in r²SCAN with a U was mostly too narrow, by up to 1.8 eV.", "r²SCAN+U+rVV10 can choose the wrong magnetic order, or give one to a crystal that really has none."], "caution": "Some of these results are doubtful; see the notes after them.", "structure": {"cell": {"a": 9.063}, "sites": [["Na", "4a", 0.0603, 0.0603, 0.0603], ["Mn", "4a", 0.6236, 0.6236, 0.6236], ["H", "12b", -0.0031, 0.9346, 0.7125], ["C", "12b", 0.0203, 0.2096, 0.3896], ["O", "12b", 0.0403, 0.0947, 0.3155], ["O", "12b", 0.0472, 0.8228, 0.1535]], "relaxed_in": "r²SCAN+U+rVV10 (U = 1.7 eV on Mn)", "starting_structure": "a measured one from the Crystallography Open Database"}, "values": {"electron_mass_mₑ": 23, "electron_density_of_states_mass_mₑ": 18, "effective_density_of_conduction_states_at_300_K_per_cm3": 1.9e+21, "conduction_bottom_at": "M", "distance_to_the_next_conduction_band_of_its_spin_eV": 0.0, "hole_mass_mₑ": "over 50", "hole_density_of_states_mass_mₑ": 22, "effective_density_of_valence_states_at_300_K_per_cm3": 2.6e+21, "valence_top_at": "near k = (0.49, 0.29, 0.48)", "distance_to_the_next_valence_band_of_its_spin_eV": 0.0}, "ground_state": {"method": "r²SCAN+U+rVV10", "program": "dft", "energy_above_hull_meV_per_atom": 138, "magnetic_order": "antiferromagnetic", "kind_of_order_is_decided_in_this_method": false}, "notes_on_the_results": {"notes": ["The conduction band comes within 0.02 eV of its bottom at a point near k = (0.49, 0.29, 0.48) too.", "Holes, whose edge lies at a point near k = (0.49, 0.29, 0.48): 79 mₑ in all directions. Their density-of-states mass, with all bands and valleys, is 22.0 mₑ. At the edge's own wavevector, the next band of its spin lies 0.02 eV lower. Among the states within 0.1 eV of the edge, that vertical distance falls to zero.", "The remaining notes are on the crystal's structure and ground state.", "Its volume ends 7% smaller than in the measured structure from which it began.", "The magnetic order is undecided, since the lowest states are too close to rank with confidence.", "The gap depends on the order: in r²SCAN+U+rVV10 and on the same k-points, another state, with a net moment of 5.0 μB per formula unit, has a gap that is 0.09 eV narrower."], "on_the_method": {"known_error": "We have no test on magnets or on bands as narrow as its electrons' and holes', whose masses depend strongly on the functional and the U, and whose real carriers often hop as small polarons."}}, "run_times": {"this_property": ["r²SCAN+U+rVV10 single point with band energies, 6 runs (56 atoms, 54 k-points, spin-polarised): from 50 s (bands at 2 k-points) to 10 min (bands at 320 k-points) on 16 vCPUs (AMD EPYC), summing to 27 min.", "BoltzTraP2, band interpolation and Boltzmann transport (56 atoms, 20 bands, 229 irreducible k-points): 4 s on 4 vCPUs (Intel Xeon).", "Together these used 7.1 vCPU-hours."]}}